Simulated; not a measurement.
{"property": "how strain changes a hop's barrier", "host": "rhombohedral LaAlO3", "formula": "LaAlO3", "defect": "an interstitial As", "symbol": "As_i", "method": "Plane-wave PAW DFT, in a supercell of 160 sites with one k-point away from Γ, Gaussian smearing of 0.01 eV and no symmetry, at 0 K and without vibrations, dispersion or spin–orbit coupling. The starts are the lowest form and the highest saddle of the lowest path for long-range travel that a search with elastic bands had found in r²SCAN, without strain and with an older build. r²SCAN relaxed the atoms to 0.005 eV/Å without strain, and to 0.01 at each strain of the series. The saddle, to twice those forces, came from a minimum-mode search that tested its curvature and order once but not its ends, and was mostly followed by relaxations across that mode and our own Newton steps along it. HSE06 and PBEsol each moved the atoms again, without strain. Each method has its own lattice and elastic constants, and its cutoff's middle is 570 eV in r²SCAN, 510 eV in HSE06 and 510 eV in PBEsol. Each relaxed cell was searched for lower electronic states. A strained one starts from the unstrained structure and magnetic order, so another form may come lower under strain. Dipoles come from the stress less the perfect supercell's, averaged over the defect's own symmetry. Charged formation energies have Kumagai and Oba's correction, with r²SCAN's static permittivity and its slope in the strain. Their dipoles take the band edge's own slope, in place of the program's estimated offset. A barrier is a plain difference of energies.", "known_error": "This kind missed its check against measurements. The main methods missed five measured migration volumes, all small, by 93% of their mean size on average. Only one was in a host with a gap, germanium, where r²SCAN has the right sign but over twice the size. No saddle's anisotropy was checked. A migration volume can depend on the supercell's size, mostly in oxides and Ge. In r²SCAN a larger supercell changed 13 of 77 migration volumes by over 10% and 0.5 Å³, with a median of 19% among those. Ten of them were among the 32 in oxides, and two among the five in Ge.", "definitions": "Strain and stress are positive in tension. The conventional cell's a lies along x and its b in the plane of x and y, and tensors are listed as xx, yy, zz, yz, xz and xy. The elastic dipole is minus the formation energy's slope in the strain, with the atoms' chemical potentials fixed. The relaxation volume is that energy's slope in the pressure, where 1 Å³ is 6.24 meV/GPa. It's the crystal's change of volume at a fixed number of sites. An atom's listed neighbours are only its nearest, and may leave out bonds that are over about a tenth longer. A charged defect's values depend on where its electrons go, and have the Fermi level tied to the valence band's top unless they name the conduction band. Where a strain splits either edge, dipoles and slopes take its mean. The barrier is the saddle's energy over the lowest form's, which needn't lie beside it, and leaves out the defect's formation. The migration dipole is the saddle's less the mean over the lowest form's orientations, and a positive migration volume means that pressure raises the barrier. Under biaxial strain the crystal is a film on the named plane with a free face, and under uniaxial stress a bar along the named direction with free sides, both by linear elasticity. Slopes are for the printed orientation under each equivalent plane or direction. The series takes at each sign the one that lowers the energy most, as if the defect could turn, and does so for the form and the saddle separately, so it gives the easiest copy of this hop, which needn't be enough for long-range travel. The barrier's slopes hold only while a strain splits the lowest form's orientations by less than kT.", "notes": ["This host's stress is far from linear in a strain of 1%, so its elastic constants, and the volumes and slopes that rest on them, are rough.", "This charge needn't be the stable one at a given Fermi level.", "The series has no value for the lowest form at a biaxial strain of -2% and a uniaxial strain of -1%, since the whole supercell distorted, so the strained host may not be stable around it.", "In r²SCAN the search for lower electronic states lowered the saddle by 0.15 eV, and the values are for that lower state.", "The test that the saddle is of first order didn't settle.", "At a biaxial strain of -2% in r²SCAN, the saddle may have changed its form, as its energy is 164 meV higher than the stresses account for.", "At a uniaxial strain of +1% in r²SCAN, the saddle may have changed its form, as its energy is 16 meV higher than the stresses account for.", "At some strains the program doubted the state or energy of the saddle (lower_energy_magnetic_state).", "The series has no value for the saddle at a biaxial strain of -1%, since the whole supercell distorted, so the strained host may not be stable around it."], "host_crystal": {"space_group": "R-3c", "a_b_c_Å": {"r²SCAN": [5.369, 5.369, 13.111], "HSE06": [5.359, 5.359, 13.07], "PBEsol": [5.354, 5.354, 13.05]}, "volume_per_atom_Å3": {"r²SCAN": 10.91, "HSE06": 10.83, "PBEsol": 10.8}, "bulk_modulus_GPa": {"r²SCAN": 200, "HSE06": 200, "PBEsol": 195}, "elastic_constants_in_r²SCAN_GPa": {"C11": 335, "C12": 164, "C13": 95, "C14": 47, "C24": -47, "C33": 427, "C44": 114, "C56": 47, "C66": 86}, "band_gap_eV": {"r²SCAN": 4.39, "HSE06": 5.46, "PBEsol": 3.94}, "gap_under_pressure_meV_per_GPa": {"r²SCAN": -5.9, "HSE06": -9.1, "PBEsol": -7.3}}, "lowest_form": {"charge": 3, "net_spin_μB": 0, "structure_in_r²SCAN": {"point_group_within_0.1_Å": "1", "in_words": "One As lies between the sites, with 4 O at 1.85 to 1.87 Å, 1 La at 2.52 Å and 1 La at 2.77 Å. One La has 4 O at 2.28 to 2.30 Å, 1 As at 2.52 Å, 4 O at 2.63 to 2.87 Å, 4 Al at 2.94 to 2.96 Å and 1 La at 3.07 Å, and lies 1.00 Å from a site of La, which in the perfect crystal has 12 neighbours at a mean 2.68 Å. The host's other largest moves are La by 0.50 Å, O by 0.34 Å and O by 0.32 Å.", "nearest_atoms_Å": ["La -0.91 0.50 -0.72", "As 0.91 -0.50 0.72", "O 2.60 -0.09 0.09", "O 1.35 0.62 2.13", "O 1.22 -2.18 -0.01", "O -0.04 -1.46 2.02", "O -3.07 0.06 -0.13", "O -1.63 -0.78 -2.48", "O -0.36 1.78 -2.55", "O -1.75 2.59 -0.27", "O 1.01 2.20 -0.16", "O -1.43 0.94 1.93", "O 1.13 -0.54 -2.24", "La 2.79 -1.74 2.32", "O -1.56 -2.25 -0.17", "Al -0.21 3.30 -1.29", "Al -0.21 0.07 -3.56", "Al -3.00 1.68 0.98", "Al -3.00 -1.53 -1.29", "La -3.10 1.71 -2.49"]}, "Bader_charges_and_volumes_in_r²SCAN": "As +1.74 e and 9.4 Å³; La +1.90 e and 15.2 Å³; the perfect host's Al +2.60 e and 3.0 Å³; the perfect host's La +2.14 e and 16.6 Å³; the perfect host's O -1.58 e and 11.6 Å³", "elastic_dipole_eV": {"r²SCAN": [33.9, 27.7, 36.6, -7.1, 11.5, -5.7], "HSE06": [32.5, 27.7, 37.2, -7.3, 11.6, -4.9], "PBEsol": [30.7, 27.3, 36.9, -6.1, 10.0, -3.2]}, "relaxation_volume_Å3": {"r²SCAN": 26.1, "HSE06": 25.9, "PBEsol": 25.8}, "relaxation_volume_with_the_Fermi_level_at_the_conduction_band_Å3": {"r²SCAN": 23.3, "HSE06": 21.5, "PBEsol": 22.3}}, "saddle": {"charge": 3, "net_spin_μB": 0, "structure_in_r²SCAN": {"point_group_within_0.1_Å": "-1", "in_words": "One As lies between the sites, with 4 O at 1.88 Å and 2 La at 2.60 Å. The host's other largest moves are La by 0.70 Å and La by 0.70 Å. The largest moments, in μB, are 0.15 on La and -0.15 on La.", "nearest_atoms_Å": ["As 0.00 0.00 0.00", "O 1.42 -0.71 1.01", "O -1.42 0.71 -1.01", "O -0.09 1.48 1.15", "O 0.09 -1.48 -1.15", "La 1.83 1.09 -1.49", "La -1.83 -1.09 1.49"]}, "Bader_charges_and_volumes_in_r²SCAN": "As +1.55 e and 9.8 Å³", "elastic_dipole_eV": {"r²SCAN": [33.1, 27.9, 36.2, -5.1, -9.6, 3.5], "HSE06": [32.0, 27.9, 37.4, -5.2, -9.8, 2.5], "PBEsol": [29.2, 27.5, 36.9, -3.9, -7.7, 1.0]}, "relaxation_volume_Å3": {"r²SCAN": 25.9, "HSE06": 25.9, "PBEsol": 25.5}, "relaxation_volume_with_the_Fermi_level_at_the_conduction_band_Å3": {"r²SCAN": 23.0, "HSE06": 21.5, "PBEsol": 21.9}}, "hop": {"largest_moves_between_its_ends": "As by (0.4, 0.4, -0.4) Å", "barrier_eV": {"r²SCAN": 1.12, "HSE06": 1.38, "PBEsol": 1.1}, "migration_dipole_eV": {"r²SCAN": [2.2, -3.0, -0.4, -5.1, -9.6, 3.5], "HSE06": [1.8, -2.3, 0.2, -5.2, -9.8, 2.5], "PBEsol": [0.2, -1.6, 0.0, -3.9, -7.7, 1.0]}, "migration_volume_Å3": {"r²SCAN": -0.3, "HSE06": -0.1, "PBEsol": -0.4}, "slopes_of_the_barrier": {"meV_per_%_of_biaxial_strain": {"(0 0 1)": {"r²SCAN": 6, "HSE06": 6, "PBEsol": 14}}, "meV_per_%_of_strain_under_uniaxial_stress": {"[1 0 0]": {"r²SCAN": -72, "HSE06": -64, "PBEsol": -51}, "[1 1 0]": {"r²SCAN": -62, "HSE06": -54, "PBEsol": -51}, "[0 1 0]": {"r²SCAN": 138, "HSE06": 121, "PBEsol": 107}}}, "classical_rates_with_an_assumed_prefactor_of_1e13_per_s": {"at_400_°C": {"log10_of_hops_per_s": {"r²SCAN": 4.6, "HSE06": 2.6, "PBEsol": 4.8}, "factor_at_1_GPa_of_pressure": {"r²SCAN": 1.0, "HSE06": 1.0, "PBEsol": 1.0}, "range_of_the_methods_in_decades": 2.1}}}, "agreement_of_the_methods": "Each of the defect's volumes and slopes has 3 methods. Of the 8 that aren't close to zero, they agree on every sign, and their range is a median 13% of the largest size.", "series_in_r²SCAN": {"hydrostatic_pressure": {"volume_change_%": [-1.5, 0.0, 1.5], "pressure_GPa": [3.11, 0.0, -2.89], "lowest_form": {"mean_distance_from_As_to_its_4_nearest_O_Å": [1.854, 1.859, 1.863]}, "saddle": {"mean_distance_from_As_to_its_4_nearest_O_Å": [1.874, 1.878, 1.883]}, "barrier_eV": [1.119, 1.125, 1.13]}, "biaxial_strain_on_(0 0 1)": {"strain_%": [-2.0, -1.0, 0.0, 1.0, 2.0], "stress_GPa": [-9.87, -4.75, 0.0, 4.41, 8.51], "volume_change_per_unit_strain": 1.56, "lowest_form": {"mean_distance_from_As_to_its_4_nearest_O_Å": [null, 1.854, 1.859, 1.864, 1.871]}, "saddle": {"mean_distance_from_As_to_its_4_nearest_O_Å": [1.876, null, 1.878, 1.89, 1.896]}, "barrier_eV": [null, null, 1.125, 1.144, 1.161]}, "uniaxial_stress_along_[1 0 0]_unless_another_is_named": {"strain_%": [-1.0, 0.0, 1.0], "stress_GPa": [-2.92, 0.0, 3.09], "volume_change_per_unit_strain": 0.35, "lowest_form": {"direction": [null, null, "[0 1 0]"], "mean_distance_from_As_to_its_4_nearest_O_Å": [null, 1.859, 1.858]}, "saddle": {"direction": ["[0 1 0]", null, "[1 0 0]"], "mean_distance_from_As_to_its_4_nearest_O_Å": [1.881, 1.878, 1.885]}, "barrier_eV": [null, 1.125, 1.156]}}, "run_times": ["r²SCAN relaxation and search for lower states of the perfect supercell, in the DFT code (160 atoms): 339 s on 8 vCPUs (AMD EPYC).", "r²SCAN relaxation and search for lower states, in the DFT code (161 atoms): 502 s on 8 vCPUs (Intel Xeon).", "r²SCAN relaxations and searches for lower states under strain of the perfect supercell, in the DFT code, 5 runs (160 atoms): 477 to 950 s each on 8 vCPUs (AMD EPYC).", "r²SCAN relaxations and searches for lower states under strain, in the DFT code (161 atoms): 2,172 s on 8 vCPUs (AMD EPYC 9755).", "r²SCAN saddle search and search for lower states, in the DFT code (161 atoms): 2,740 s on 8 vCPUs (AMD EPYC 9755).", "r²SCAN saddle searches and searches for lower states under strain, in the DFT code (161 atoms): 13,491 s on 8 vCPUs (AMD EPYC).", "HSE06 relaxation and search for lower states of the perfect supercell, in the DFT code (160 atoms): 37 s on one H200.", "HSE06 relaxation and search for lower states, in the DFT code (161 atoms): 30 s on one H100.", "HSE06 saddle search and search for lower states, in the DFT code (161 atoms): 199 s on one H100.", "PBEsol relaxation and search for lower states of the perfect supercell, in the DFT code (160 atoms): 165 s on 8 vCPUs (AMD EPYC).", "PBEsol relaxation and search for lower states, in the DFT code (161 atoms): 164 s on 8 vCPUs (AMD EPYC 9755).", "PBEsol saddle search and search for lower states, in the DFT code (161 atoms): 1,182 s on 8 vCPUs (AMD EPYC 9755)."]}